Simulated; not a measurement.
{"formula": "ScPt", "space_group": "Pnma", "property": "electric field gradients and quadrupole couplings", "method": {"name": "r²SCAN", "program": "dft", "known_error": "These runs use's own PAW data, which differ from the ground state's."}, "notes": ["The gradients are for atoms at rest. Vzz is the tensor's principal value of largest size. A coupling is the size of eQVzz/h, for the isotope's tabulated quadrupole moment Q (Stone, IAEA, INDC(NDS)-0833, 2021).", "Spin–orbit coupling is left out, which can move the gradients at and beside Pt. In our tests it moved some heavy elements' by next to nothing, and Bi's in Bi₂Se₃ by over half.", "We haven't compared a gradient at Pt with measurement, so the known error doesn't cover it."], "caution": "Some of these results are doubtful; see the notes after them.", "values": {"sites": {"Sc": {"Vzz_1e21_V_per_m2": 2.4, "asymmetry": 0.66, "isotope": "45Sc", "quadrupole_coupling_size_MHz": 12.8, "highest_NQR_line_MHz": 2.61}, "Pt": {"Vzz_1e21_V_per_m2": -18.1, "asymmetry": 0.4, "Vzz_axis": "along b"}}}, "structure": {"cell": {"a": 6.362, "b": 4.421, "c": 5.263}, "sites": [["Sc", "4c", 0.1814, 0.25, 0.1454], ["Pt", "4c", 0.0418, 0.25, 0.6623]], "relaxed_in": "r²SCAN", "starting_structure": "a calculated one from the Alexandria database"}, "ground_state": {"method": "r²SCAN", "program": "dft", "energy_above_hull_meV_per_atom": 14, "magnetic_order": "none"}, "notes_on_the_results": {"notes": ["By Löwdin's projections in the DFT code, Pt's d orbitals hold 9.07 electrons, and dxy + dx²−y² − (dxz + dyz)/2 − dz² is +0.03, with z along the axis of Vzz. These counts move charge from anions to cations, so they compare only between sites with like neighbours, and to about 0.03 electron. A positive imbalance makes Vzz more positive, but uneven p orbitals, which aren't counted, often outweigh it.", "The gradient at Pt is what is left of large parts that cancel.", "At Sc, a coarser mesh of k-points may change the gradient by up to a quarter, or by 0.04 × 10²¹ V/m² where it is small.", "The remaining notes are on the crystal's structure and ground state.", "The crystal lies 14 meV per atom above another structure of this formula, one from OQMD in space group Cmcm."]}, "run_times": {"this_property": ["r²SCAN single point with electric field gradients (8 atoms, 2,574 k-points): 97 s on 4 vCPUs (Intel Xeon).", "r²SCAN single point with electric field gradients on a coarser k-mesh as a check (8 atoms, 1,260 k-points): 75 s on 4 vCPUs (Intel Xeon).", "r²SCAN single point (8 atoms, 588 k-points): 26 s on 4 vCPUs (AMD EPYC).", "Together these used 13 vCPU-minutes."]}}